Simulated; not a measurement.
{"formula": "Sr2CrWO6", "space_group": "I4/mmm", "property": "orbital make-up of the electronic states", "method": {"name": "r²SCAN+U (U = 1 eV on Cr and 3 eV on W), with Löwdin's projections of the states", "program": "our DFT code", "known_error": "In our tests on eleven compounds of Cr to Ni, VASP's U, which acts on other orbitals than our DFT code's, gave the d states 1 to 9 points more of the valence edge, in one made the lowest empty state another band's, and moved the d states' centre up by up to 0.4 eV and the anion's p down by up to 0.6 in the five where those were compared, while another choice of orbitals often changes a share by 10 to 60% of itself."}, "notes": ["Our DFT code projects the states on free atoms' orbitals, made orthogonal by Löwdin's method, and our own script averages over energy, so counts and shares are approximate.", "A shell's centre is the mean energy of the middle 80% of its filled states, over all its element's atoms, and its marks are the means around their 10% and 90% points. Its count includes its share of the bonds, so a formally empty shell has one too.", "What a shell has below the lowest energy that is counted, as in the 2s bands of N, O and F, is left out, so its count can be short.", "Energies are from the valence-band top, and states are counted down to −12 eV. A shell may have gaps between its marks, so its centre is a mean and needn't be a level. Weight in a distant band can pull a mark far out, and the centre too.", "The U lowers the filled states of the shell that it acts on and raises the empty ones, so these figures depend on its size.", "The shares of the highest filled and the lowest empty state are means over any states that are degenerate with them. Those within 0.3 eV can differ, since a flatter band nearby can outweigh that state.", "The rest of the states lies in shells that aren't named, such as most elements' outer s, or in no orbital, as between the atoms. Most metals' empty p shells aren't projected on, so their neighbours' counts and shares take in part of that weight.", "The empty d shell of Sr is projected on for the shares, and not for the counts.", "The d shell of Sr is wide enough to take in part of the neighbours' states, so its weight in the filled states can be too high.", "These states are calculated without spin–orbit coupling, which would split W 5d.", "The remaining notes are on the crystal's structure and ground state.", "The gap in r²SCAN+U may be too narrow, but a U on Mo or W can also open a gap in a crystal that is really a metal.", "The magnetic orders were compared without spin–orbit coupling, which is strong on W, and can change which is lowest.", "r²SCAN+U can choose the wrong magnetic order, or give one to a crystal that really has none."], "caution": "The crystal's structure or ground state is in some doubt; see the notes after the results.", "structure": {"cell": {"a": 5.614, "c": 7.72}, "sites": [["Sr", "4d", 0, 0.5, 0.25], ["Cr", "2a", 0, 0, 0], ["W", "2b", 0, 0, 0.5], ["O", "4e", 0, 0, 0.2539], ["O", "8h", 0.2483, 0.2483, 0]], "relaxed_in": "r²SCAN+U (U = 1 eV on Cr and 3 eV on W)", "starting_structure": "a calculated one from the Materials Project"}, "values": {"filled_shells": {"Cr 3d": {"electrons_per_atom": 4.1, "centre_eV": -4.29, "lower_mark_eV": -7.2, "upper_mark_eV": -2.1}, "W 5d": {"electrons_per_atom": 3.3, "centre_eV": -6.2, "lower_mark_eV": -7.9, "upper_mark_eV": -1.2}, "O 2p": {"electrons_per_atom": 5.1, "centre_eV": -5.16, "lower_mark_eV": -7.5, "upper_mark_eV": -3.1}}, "shares_within_0.3_eV_of_the_valence_band_top_percent": {"W 5d": 48, "O 2p": 48, "Sr 4d": 2, "the rest": 2}, "shares_within_0.3_eV_of_the_conduction_band_bottom_percent": {"W 5d": 56, "O 2p": 19, "Cr 3d": 18, "Sr 4d": 4, "the rest": 3}, "shares_of_the_highest_filled_state_percent": {"O 2p": 50, "W 5d": 48, "Sr 4d": 1, "the rest": 1}, "shares_of_the_lowest_empty_state_percent": {"W 5d": 46, "Cr 3d": 26, "O 2p": 20, "Sr 4d": 5, "the rest": 3}}, "ground_state": {"method": "r²SCAN+U", "program": "our DFT code", "energy_above_hull_meV_per_atom": 18, "magnetic_order": "antiferromagnetic"}, "notes_on_the_results": {"notes": ["The remaining notes are on the crystal's structure and ground state.", "The lowest calculated mixture of competing phases rests on the fitted energy of W, with which that metal's compounds are usually off by 0.1 eV for each of its atoms, and seldom by over 0.3. Alloys and other metal-rich compounds of W are left out in r²SCAN+U, and one of them might lower the mixture.", "The electrons with a U may settle in several states, and this is the lowest that a search found in this cell."]}, "run_times": {"this_property": ["Our DFT code, r²SCAN+U single point with density of states, 2 runs (20 atoms, 100 k-points, 700-point k-mesh for the density of states, spin-polarised): 47 to 88 s each on 16 vCPUs.", "Of these, the runs added for the analysis of the shells (methods run: r²SCAN+U) used 23 vCPU-minutes.", "Of these, the runs added for the analysis of the band edges (methods run: r²SCAN+U) used 13 vCPU-minutes.", "A calculation may also rest on runs that weren't added for it."]}}